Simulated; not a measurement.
{"formula": "C14H12O3", "space_group": "P-1", "property": "relaxed structure and formation energy", "method": {"name": "r²SCAN+rVV10", "program": "dft", "known_error": "On molecular and organic crystals with hydrogen in our tests, none with a Hubbard U, it put 14 formation energies 0.1 eV per atom below their measured enthalpies, and made volumes 5% too small, on average. Its competing phases and elements may have used any of our builds. Put on one zero, their energies agreed within 0.13 meV per atom in nine of ten, but about one magnetic run in fifty ended in another state."}, "notes": ["The hull is built from a list of measured and predicted phases of these elements, in the same method. Most of those were relaxed by a learned potential and then loosely by DFT, which in a few left the potential's cell as it was.", "The formation energy leaves out zero-point energy, which matters with so much hydrogen.", "The cohesive energy is relative to free atoms, and not to free molecules.", "An organic compound can lie far above the hull and still keep, since its bonds change only over high barriers.", "The groups are judged by their atoms' distances, and leave out bonds to metals.", "A label such as C1 counts that element's sites, in the structure's order.", "The formation energy is relative to graphite, H₂ molecules and O₂ molecules.", "Our list of phases has no other structure of this formula, so none was compared.", "In a crystal of molecules, the gap in r²SCAN+rVV10 was typically 35 to 45% narrower than by G₀W₀ in our tests."], "caution": "Some of these results are doubtful; see the notes after them.", "structure": {"cell": {"a": 4.87, "b": 7.726, "c": 14.581, "alpha": 95.73, "beta": 94.38, "gamma": 101.87}, "sites": [["C", "2i", 0.0478, 0.2037, 0.387], ["C", "2i", 0.0944, 0.5193, 0.6384], ["C", "2i", 0.0823, 0.3888, 0.4057], ["C", "2i", 0.1709, 0.8887, 0.68], ["C", "2i", 0.2407, 0.113, 0.4371], ["C", "2i", 0.2265, 0.6356, 0.1472], ["C", "2i", 0.2649, 0.1293, 0.8629], ["C", "2i", 0.3095, 0.6132, 0.704], ["C", "2i", 0.3471, 0.7959, 0.725], ["C", "2i", 0.3045, 0.1957, 0.0361], ["C", "2i", 0.3321, 0.6568, 0.062], ["C", "2i", 0.3716, 0.1528, 0.7784], ["C", "2i", 0.3731, 0.7324, 0.2279], ["C", "2i", 0.4141, 0.2239, 0.9442], ["H", "2i", 0.0686, 0.3766, 0.621], ["H", "2i", 0.0285, 0.5433, 0.1515], ["H", "2i", 0.0641, 0.0386, 0.8646], ["H", "2i", 0.0802, 0.1975, 0.0337], ["H", "2i", 0.2193, 0.5793, -0.0007], ["H", "2i", 0.2517, 0.4599, 0.4565], ["H", "2i", 0.294, 0.7202, 0.2948], ["H", "2i", 0.3288, 0.0661, 0.0557], ["H", "2i", 0.4528, 0.5441, 0.7383], ["H", "2i", 0.4184, 0.2983, 0.0904], ["H", "2i", 0.4396, 0.8517, 0.4741], ["H", "2i", 0.5179, 0.869, 0.7748], ["O", "2i", 0.2128, 0.0691, 0.6973], ["O", "2i", 0.225, 0.9506, 0.4251], ["O", "2i", 0.4344, 0.2206, 0.4963]], "relaxed_in": "r²SCAN+rVV10", "before_relaxation": {"source": "a measured one from the Crystallography Open Database", "space_group": "P-1", "cell": {"a": 5.193, "b": 7.8, "c": 14.868, "alpha": 94.28, "beta": 97.5, "gamma": 102.54}, "sites": [["C", "2i", 0.061, 0.2048, 0.3855], ["C", "2i", 0.073, 0.5224, 0.6397], ["C", "2i", 0.0958, 0.3877, 0.4046], ["C", "2i", 0.1515, 0.8819, 0.6805], ["C", "2i", 0.2462, 0.1132, 0.4355], ["C", "2i", 0.2505, 0.6544, 0.1507], ["C", "2i", 0.2659, 0.128, 0.8608], ["C", "2i", 0.2801, 0.6112, 0.7032], ["C", "2i", 0.3219, 0.7911, 0.7241], ["C", "2i", 0.326, 0.1992, 0.0306], ["C", "2i", 0.3403, 0.6725, 0.0675], ["C", "2i", 0.3572, 0.1458, 0.7781], ["C", "2i", 0.4032, 0.7484, 0.2283], ["C", "2i", 0.4202, 0.2192, 0.9395], ["H", "2i", 0.0456, 0.4008, 0.6263], ["H", "2i", 0.0874, 0.5789, 0.1539], ["H", "2i", 0.1006, 0.0545, 0.8634], ["H", "2i", 0.1387, 0.1961, 0.0242], ["H", "2i", 0.2348, 0.6092, 0.0151], ["H", "2i", 0.2366, 0.4495, 0.4482], ["H", "2i", 0.3432, 0.7396, 0.2844], ["H", "2i", 0.3571, 0.0913, 0.0521], ["H", "2i", 0.3951, 0.55, 0.7328], ["H", "2i", 0.4222, 0.2973, 0.0736], ["H", "2i", 0.4645, 0.8402, 0.4828], ["H", "2i", 0.4648, 0.851, 0.7676], ["O", "2i", 0.1925, 0.0627, 0.6986], ["O", "2i", 0.2293, 0.9541, 0.4242], ["O", "2i", 0.4363, 0.2176, 0.4932]]}}, "values": {"formation_energy_eV_per_atom": -0.212, "energy_above_hull_meV_per_atom": 186, "cohesive_energy_eV_per_atom": 5.2, "band_gap_eV": 3.11, "gap_is_direct": false, "least_direct_gap_eV": 3.15, "density_g_per_cm3": 1.43, "volume_Å3_per_atom": 9.17, "magnetic_order": "none", "covalent_groups_of_non_metals_per_formula_unit": {"C14H12O3": 1}, "dimensions_of_bonding": 0, "is_polar": false, "nearest_neighbours_Å": {"H–O": 1.01, "C–H": 1.08, "C–O": 1.23, "C–C": 1.38}, "neighbours": {"C1 and C14": "3 C at 1.39 to 1.50 Å", "C2, C3, C6, C7, C8, C9, C11 and C13": "1 H at 1.08 to 1.09 Å and 2 C at 1.38 to 1.40 Å (C–C–C 118 to 122°)", "C4 and C12": "1 O at 1.36 to 1.38 Å and 2 C at 1.39 to 1.41 Å", "C5": "2 O at 1.23 and 1.32 Å (122° apart) and 1 C at 1.47 Å", "C10": "3 H (2 at 1.09 and 1 at 1.10 Å) and 1 C at 1.50 Å", "H1, H2, H3, H4, H5, H6, H7, H8, H9, H10 and H12": "1 C at 1.08 to 1.10 Å", "H11": "1 O at 1.01 Å, facing 1 O at 1.58 Å (O–H···O 175°)", "O1": "2 C at 1.36 and 1.38 Å (118° apart)", "O2": "1 C at 1.23 Å", "O3": "1 H at 1.01 Å and 1 C at 1.32 Å"}, "lowest_mixture_of_other_formulas": [{"formula": "C", "share_of_atoms": 0.431}, {"formula": "H2O", "space_group": "R-3", "share_of_atoms": 0.31, "formation_energy_eV_per_atom": -1.067, "structure_is_from": "the Materials Project"}, {"formula": "CH4", "space_group": "I-43m", "share_of_atoms": 0.259, "formation_energy_eV_per_atom": -0.258, "structure_is_from": "the Materials Project"}], "energy_above_that_mixture_meV_per_atom": 186}, "measured": ["Measured at an unlisted temperature: a = 5.193 Å, b = 7.800 Å, c = 14.868 Å, α = 94.28°, β = 97.50° and γ = 102.54° (Zhang, Acta Crystallographica E, 2011; COD 2231142). The relaxed volume is 8.3% smaller. In the measured cell, the relaxed fractional coordinates put every atom but H within 0.18 Å of its measured place, and every H within 0.37 Å. A measured place of H is often rough, above all where it was found with X-rays, which hardly see H and put it too near the atom that it is bonded to."], "notes_on_the_results": {"notes": ["DFT reaches this structure both by itself and after a learned potential has taken the relaxation's first steps. No distortion of lower symmetry was looked for, except any that an order of spins or orbitals brings, so the crystal may be unstable against one.", "Its volume ends 8% smaller and its cell's a ends 6% shorter than in the measured structure from which it began. The calculation leaves out thermal and zero-point expansion.", "The strongest bonds, judged by their lengths, form separate C₁₄H₁₂O₃ groups, and the shortest contact between those is H–O at 1.58 Å. Between atoms other than H it is O–O at 2.59 Å.", "No moments survive from a start with parallel spins.", "The band gap is indirect, from Γ to the zone-boundary point k = (0, 0.5, 0). The least direct gap lies at the zone-boundary point k = (0, 0.5, 0). Here k is in the reciprocal axes of the conventional cell."]}, "run_times": {"relaxation_and_ground_state": ["The learned potential PET-MAD, first guess at the structure, which DFT may not use (58 atoms): 30 s on 4 vCPUs (Intel Xeon).", "r²SCAN+rVV10 single point, 2 runs (58 atoms, 20 k-points, spin-polarised): 15 s each on 16 vCPUs (Intel Xeon).", "r²SCAN+rVV10 relaxation, 5 runs (58 atoms): from 8 s (20 k-points, 2 steps) to 36 s (84 k-points, 2 steps) on 16 vCPUs (Intel Xeon), summing to 2.0 min.", "r²SCAN+rVV10 single point with band energies, 2 runs (58 atoms, 20 k-points): 15 s (bands at 77 k-points) and 17 s (bands at 29 k-points) on 16 vCPUs.", "Together these used 51 vCPU-minutes."]}}